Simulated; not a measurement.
{"formula": "YCrS3", "space_group": "Pnma", "property": "refractive index and optical absorption", "method": {"name": "r²SCAN by independent particles, moved to HSE06's gap, without excitons, local fields, phonons or spin–orbit coupling", "program": "dft", "known_error": "We have no test on magnets, and in our tests on 54 other crystals with direct gaps over 1.2 eV, it missed the refractive index measured below the gap by 3% on average."}, "notes": ["In a magnet one shift for all transitions is crude, and those within an ion's own shell, which colour many such crystals, are missing.", "HSE06 can open a false gap in a magnetic chalcogenide, pnictide or intermetallic compound of V, Cr, Fe, Co or Ni that is really a metal, or make a real gap far too wide: in one of our tests three times the measured one.", "The onsets share the error of HSE06's gap. In our tests on 44 magnetic insulators of 3d metals, HSE06 missed the measured gap, mostly an edge of absorption, by 0.7 eV on average, and was usually too wide.", "The remaining notes are on the crystal's structure and ground state.", "r²SCAN can choose the wrong magnetic order, or give one to a crystal that really has none."], "caution": "Some of these results are doubtful; see the notes after them.", "structure": {"cell": {"a": 7.621, "b": 3.707, "c": 12.871}, "sites": [["Y", "4c", 0.0897, 0.25, 0.1717], ["Cr", "4c", 0.3443, 0.25, 0.9502], ["S", "4c", 0.1929, 0.25, 0.7891], ["S", "4c", 0.3416, 0.25, 0.5079], ["S", "4c", 0.4852, 0.25, 0.1132]], "relaxed_in": "r²SCAN", "starting_structure": "a guess, made by putting other elements into another crystal's structure, and relaxing or resizing it with learned potentials"}, "values": {"refractive_index_at_long_wavelengths": 3.09, "electronic_permittivity": 9.55, "refractive_index_at_589_nm": 3.77, "refractive_index_at_589_nm_by_polarisation": {"along a": 3.78, "along b": 4.05, "along c": 3.49}, "birefringence_at_long_wavelengths": 0.218, "birefringence_at_589_nm": 0.556, "abbe_number": null, "onset_of_direct_absorption_at_1_per_μm_eV": 1.72, "onset_above_band_gap_eV": 0.57, "onset_of_direct_absorption_at_10_per_μm_eV": 2.19, "direct_absorption_at_589_nm_per_μm": 6.8, "efficiency_of_an_ideal_solar_cell_0.5_μm_thick_by_direct_absorption_percent": 19.1}, "ground_state": {"method": "r²SCAN", "program": "dft", "energy_above_hull_meV_per_atom": 32, "magnetic_order": "antiferromagnetic"}, "notes_on_the_results": {"notes": ["Every transition is moved up by 0.45 eV, which makes the least direct gap 1.16 eV, as in HSE06. That is also its band gap.", "The transition across r²SCAN's least direct gap, at Γ, is weak: its Kane energy 2|p|²/m is 0.01 eV, as a mean over polarisations (0.00 along a, 0.00 along b and 0.03 along c). The first transition at that point whose mean Kane energy is 1 eV or more lies 0.56 eV higher.", "Direct absorption that is under 1 per μm, but can still matter in a thick piece, begins at the least direct gap of 1.16 eV.", "Some polarisation reaches 1 per μm at 1.70 eV, and at 1.95 eV all of them do, a spread of 0.24 eV. By axis, it is first reached at 1.95 eV along a, 1.70 eV along b and 1.94 eV along c.", "Up to 8 eV, the mean ε₂, smoothed by 0.1 eV, has a peak of 10 at 4.6 eV.", "Light of 589 nm lies above the direct gap, so the index there is the real part of a complex one, which we haven't tested and which can change fast with the wavelength. The mean index rises by 0.0359 from 656 to 486 nm, for an Abbe number of 77.4, which doesn't count, since the crystal absorbs at or near those wavelengths.", "Sunlight (AM1.5G) offers 42.2 mA/cm² above the band gap of 1.16 eV, of which a film 500 nm thick on a mirror, with no reflection at its front, absorbs 24.5. With only the radiative loss of a perfect absorber with that gap, a film's efficiency would be 19.1%.", "The remaining notes are on the crystal's structure and ground state.", "Without a U, the gap in r²SCAN of a compound with moments on an open d shell can be several times too narrow."]}, "run_times": {"this_property": ["HSE06 single point with band energies, 2 runs (20 atoms, 30 k-points, bands at 3 k-points, spin-polarised): 58 to 62 s each on 16 vCPUs (AMD EPYC).", "PBEsol+U single point, 6 runs (20 atoms, 8 k-points, spin-polarised): 12 to 14 s each on 4 vCPUs (AMD EPYC), summing to 76 s.", "PBEsol+U search for the lowest filling of the orbitals (20 atoms, 8 k-points, spin-polarised, light settings): 11 s on 4 vCPUs (AMD EPYC).", "r²SCAN single point with independent-particle optics (20 atoms, 112 k-points, 56-point k-mesh for the optics, 198 bands, k·p interpolation between the k-points, spin-polarised): 80 s on 16 vCPUs (AMD EPYC).", "r²SCAN single point with independent-particle optics (20 atoms, 112 k-points, 1 k-point for the optics, 68 empty bands, spin-polarised): 55 s on 16 vCPUs (AMD EPYC).", "Together these used 74 vCPU-minutes."]}}